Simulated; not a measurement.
{"material": "amorphous SiO₂/largely crystalline HfO₂ with an oxide layer of 50% Ac and 50% Tl, at 3.6×10¹⁴ cations/cm²", "family": "thinner and thicker dipole layers between amorphous silica and largely crystalline hafnia", "design": {"dopant": "Ac", "codopant": "Tl", "share": 50, "cations": 4}, "added_cations_1e14_per_cm2": {"Ac": 1.81, "Tl": 1.81}, "method": "Learned potentials made this structure. NEP89 quenched the two films, and PET-MAD relaxed them, and then, with every mass set to 25 u, melted the middle of the stack at 5000 K, held it at 3200 K for 4.5 ps, cooled it to 1400 K in 9 ps and then to 100 K, and relaxed it. r²SCAN at 500 eV (PAW, Γ point, dipole correction) then relaxed it for up to 12 steps, towards 0.12 eV/Å. Atoms tagged 0 stayed where the potentials put them, and those tagged 2 moved as one body. The undoped stacks' and crystalline oxides' values were calculated beforehand in the DFT code, with the same PAW files. A threshold shift is the vacuum step of a blank, which is the same stack with a layer of HfO₂, less this stack's. The blank's layer has as many cations as this one. What HSE06 adds to the blank is taken from a blank with eight. No cell was tested for whether bonds still join the silica to the hafnia.", "check_against_measurements": "At this dose the method failed its check. With La, Al and Y, mean shifts from the blank were 0.165 V off, where predicting no shift gives 0.166, though the three came out in the measured order. From the stack with no layer, which wasn't the check's zero, they were 0.05 V off. The measured values were interpolated or scaled from other doses, and the other elements and quantities are unchecked at this one. No measured shift was compared for Ac. No measured shift was compared for Tl.", "limits": "There is no silicon channel, gate metal or fixed charge, and the layer was put at the interface by hand. The potentials have no explicit long-range electrostatics. PET-MAD's energies favour large dipoles more than r²SCAN's do, so it probably exaggerates differences between layers. The slab's free faces can set its gap. The melt's height is fixed by an assumed volume for each oxide, which the added thickness mostly repeats.", "note": "This is one small glass. Its step scatters from glass to glass by 0.6 to 1.2 V, depending on the layer, so only the mean of many is a prediction. A state's shares are as the DFT code divides it among the atoms, and another division would give other shares.", "zero_of_the_shifts": "The blank only adds HfO₂ to HfO₂, which should shift nothing, yet its vacuum step lies 0.21 ± 0.05 V from that of the stack with no layer, for an unknown cause. So the zero of these shifts is unsure by about that much, and those from the blank were mostly more negative than the measured ones.", "threshold_shift_of_all_cells_V": {"mean": -0.551, "standard_error": 0.073, "cells": 127, "mean_from_the_stack_with_no_layer": -0.332}, "r2SCAN": {"vacuum_step_hafnia_less_silica_eV": -1.183, "slab_gap_eV": 3.769, "highest_filled_state_shares": {"O": 0.93, "Si": 0.05, "Hf": 0.0, "Tl": 0.01, "Ac": 0.01}, "lowest_empty_state_shares": {"O": 0.4, "Si": 0.0, "Hf": 0.6, "Tl": 0.0, "Ac": 0.0}, "threshold_shift_V": -0.231, "largest_force_left_eV_per_angstrom": 0.167, "dopants": {"Ac": {"effective_coordination_number": 6.06, "oxygen_bond_angstrom": 2.562, "share_of_its_oxygens_on_Si": 0.71, "share_of_its_oxygens_on_Hf": 0.5}, "Tl": {"effective_coordination_number": 4.47, "oxygen_bond_angstrom": 2.773, "share_of_its_oxygens_on_Si": 0.73, "share_of_its_oxygens_on_Hf": 0.27}}, "Si_O_Si_bridges": 43, "oxygens_on_one_Si": 10, "O_O_bonds": 0}, "structure_from_the_learned_potentials": {"cell_angstrom": [10.5, 10.5, 28.0], "elements": "O O O O O Si Si Si Si O Si Si O O O O O O O O Si Si O O Si Si O O O O Si O O Si Si O O Si O O Si Si Si Si O Si O O O O O O Si Si O O O Si O O O O O Si O O O O O Si O O Hf O Hf Hf Hf Hf O O O O O O O O O O O Hf O O O O O O O O O O O O O O Hf Hf Hf O O O O O Hf Hf Hf O O O O O Hf Hf Hf Hf Hf Hf O Hf O Hf Hf O O O O O Hf Hf O O Hf O O O Tl O O O O Tl Ac Ac", "tags": "01101001111001001110010101100011110000111111101110000111000000000011100122111121112121122122212112121221121221212121121212212222112211112122211211111111", "positions_angstrom": [[1.5, 6.109, 8.615], [8.562, 1.339, 12.084], [8.241, 9.19, 11.324], [9.453, 1.032, 5.288], [8.941, 4.025, 12.437], [4.208, 8.184, 6.294], [9.647, 2.476, 6.083], [1.356, 4.97, 15.321], [9.476, 8.065, 11.527], [3.61, 8.402, 12.209], [8.319, 4.447, 9.41], [3.072, 6.487, 8.482], [7.533, 4.379, 7.985], [0.622, 3.503, 15.343], [8.498, 3.562, 5.67], [2.8, 2.696, 7.608], [2.114, 1.616, 9.791], [2.949, 2.543, 12.129], [4.43, 5.884, 12.469], [9.347, 2.106, 7.646], [7.524, 4.675, 6.398], [9.338, 2.708, 11.581], [7.769, 8.031, 7.727], [5.085, 3.824, 14.219], [6.704, 9.218, 7.757], [0.014, 6.667, 8.937], [8.808, 6.68, 12.024], [3.265, 4.152, 5.523], [8.193, 6.123, 6.014], [9.105, 8.671, 5.487], [1.85, 1.652, 11.384], [1.68, 4.981, 17.041], [0.397, 2.32, 11.66], [3.529, 10.033, 12.33], [9.963, 10.041, 5.8], [0.976, 9.902, 5.28], [5.645, 8.907, 6.572], [2.952, 1.328, 8.472], [6.756, 0.784, 10.342], [2.021, 0.088, 11.887], [7.975, 5.316, 12.102], [3.304, 6.83, 11.702], [8.177, 0.257, 10.924], [5.316, 5.383, 13.82], [9.624, 5.362, 9.246], [2.338, 2.895, 6.051], [9.292, 0.435, 9.758], [3.58, 6.626, 10.063], [7.353, 5.069, 10.58], [3.351, 7.867, 7.647], [0.69, 3.065, 5.919], [9.98, 10.101, 7.422], [4.397, 5.188, 6.161], [5.394, 0.047, 9.861], [5.862, 9.162, 9.16], [6.838, 5.449, 13.192], [5.934, 4.643, 5.958], [2.359, 10.478, 5.896], [3.961, 5.355, 7.73], [3.424, 9.337, 5.474], [2.252, 0.192, 7.528], [2.692, 1.472, 5.301], [4.458, 0.77, 8.736], [8.807, 7.499, 6.62], [10.143, 7.243, 7.484], [4.354, 6.725, 5.547], [10.266, 7.763, 10.112], [8.818, 3.044, 10.061], [4.569, 0.037, 11.219], [9.003, 0.622, 8.204], [7.481, 0.161, 7.774], [1.839, 6.63, 12.235], [3.925, 4.943, 22.291], [5.075, 3.192, 22.716], [8.109, 8.416, 18.511], [5.504, 3.228, 17.408], [0.209, 6.717, 17.459], [0.39, 9.993, 17.146], [10.325, 3.202, 22.72], [9.214, 2.902, 18.436], [4.093, 6.713, 18.668], [6.717, 1.426, 17.048], [2.633, 3.2, 22.666], [2.651, 4.872, 14.471], [5.396, 4.943, 20.902], [9.639, 4.989, 17.219], [1.622, 8.339, 17.04], [5.394, 8.445, 20.899], [10.322, 10.201, 22.714], [5.454, 10.174, 17.365], [7.88, 10.199, 22.665], [7.922, 8.449, 20.708], [5.396, 1.446, 20.897], [4.193, 1.503, 16.87], [2.63, 10.196, 22.662], [1.561, 10.145, 18.999], [4.319, 4.834, 17.039], [2.674, 1.452, 20.707], [4.281, 8.545, 16.921], [2.672, 8.45, 20.702], [1.301, 1.452, 17.169], [5.072, 10.195, 22.712], [5.07, 6.693, 22.714], [9.268, 6.741, 18.927], [5.472, 6.683, 17.029], [1.26, 10.202, 21.189], [2.848, 1.432, 18.565], [7.923, 4.948, 20.71], [10.321, 6.698, 22.716], [6.761, 8.518, 17.009], [7.878, 6.702, 22.665], [9.558, 8.325, 17.012], [6.514, 3.196, 21.19], [7.952, 1.395, 18.639], [1.264, 3.202, 21.191], [4.069, 10.249, 18.808], [6.78, 6.706, 18.923], [7.925, 1.451, 20.709], [6.72, 10.145, 19.041], [7.882, 3.199, 22.667], [3.028, 4.965, 18.619], [3.923, 8.444, 22.288], [9.173, 8.448, 22.293], [8.11, 5.001, 18.564], [6.51, 6.695, 21.19], [9.176, 4.948, 22.294], [2.629, 6.7, 22.658], [3.928, 1.445, 22.29], [1.557, 6.672, 19.044], [0.343, 3.288, 17.368], [6.511, 10.197, 21.19], [0.145, 8.45, 20.903], [1.542, 3.272, 19.026], [6.742, 3.219, 19.058], [10.31, 8.678, 12.732], [6.8, 4.891, 17.056], [9.177, 1.451, 22.294], [2.968, 8.436, 18.563], [0.146, 1.454, 20.903], [2.674, 4.945, 20.705], [1.259, 6.699, 21.187], [4.064, 3.134, 18.862], [3.711, 10.497, 13.841], [0.144, 4.949, 20.901], [8.58, 9.654, 14.396], [5.27, 6.455, 15.044], [0.528, 6.364, 15.312], [0.409, 10.101, 15.222], [9.214, 10.405, 18.29], [4.681, 3.82, 10.706], [1.63, 8.23, 14.116], [3.19, 2.454, 14.472]]}, "structure_after_r2SCAN": {"cell_angstrom": [10.5, 10.5, 28.0], "elements": "O O O O O Si Si Si Si O Si Si O O O O O O O O Si Si O O Si Si O O O O Si O O Si Si O O Si O O Si Si Si Si O Si O O O O O O Si Si O O O Si O O O O O Si O O O O O Si O O Hf O Hf Hf Hf Hf O O O O O O O O O O O Hf O O O O O O O O O O O O O O Hf Hf Hf O O O O O Hf Hf Hf O O O O O Hf Hf Hf Hf Hf Hf O Hf O Hf Hf O O O O O Hf Hf O O Hf O O O Tl O O O O Tl Ac Ac", "tags": "01101001111001001110010101100011110000111111101110000111000000000011100122111121112121122122212112121221121221212121121212212222112211112122211211111111", "positions_angstrom": [[1.5, 6.109, 8.615], [8.537, 1.302, 12.058], [8.059, 9.156, 11.194], [9.453, 1.032, 5.288], [8.908, 3.99, 12.421], [4.208, 8.184, 6.294], [9.647, 2.476, 6.083], [1.081, 5.117, 15.001], [9.263, 8.012, 11.489], [3.681, 8.337, 12.188], [8.332, 4.397, 9.402], [3.072, 6.487, 8.482], [7.533, 4.379, 7.985], [0.264, 3.689, 15.043], [8.498, 3.562, 5.67], [2.8, 2.696, 7.608], [2.02, 1.562, 9.735], [2.965, 2.428, 12.041], [4.288, 5.708, 12.421], [9.347, 2.106, 7.646], [7.524, 4.675, 6.398], [9.341, 2.665, 11.583], [7.769, 8.031, 7.727], [4.893, 3.897, 14.638], [6.704, 9.218, 7.757], [-0.007, 6.631, 8.933], [8.555, 6.661, 12.059], [3.265, 4.152, 5.523], [8.193, 6.123, 6.014], [9.105, 8.671, 5.487], [1.835, 1.554, 11.329], [1.367, 5.168, 16.72], [0.4, 2.24, 11.716], [3.569, 9.967, 12.306], [9.963, 10.041, 5.8], [0.976, 9.902, 5.28], [5.645, 8.907, 6.572], [2.952, 1.328, 8.472], [6.747, 0.842, 10.287], [2.037, -0.019, 11.81], [7.846, 5.217, 12.103], [3.258, 6.796, 11.679], [8.134, 0.241, 10.881], [5.148, 5.341, 13.832], [9.639, 5.296, 9.206], [2.338, 2.895, 6.051], [9.287, 0.408, 9.756], [3.597, 6.592, 10.048], [7.319, 4.977, 10.548], [3.351, 7.867, 7.647], [0.69, 3.065, 5.919], [9.98, 10.101, 7.422], [4.397, 5.188, 6.161], [5.404, 0.054, 9.849], [5.861, 9.166, 9.155], [6.645, 5.138, 13.142], [5.934, 4.643, 5.958], [2.359, 10.478, 5.896], [3.961, 5.355, 7.73], [3.424, 9.337, 5.474], [2.252, 0.192, 7.528], [2.692, 1.472, 5.301], [4.458, 0.77, 8.736], [8.807, 7.499, 6.62], [10.143, 7.243, 7.484], [4.354, 6.725, 5.547], [10.106, 7.677, 10.116], [8.865, 3.004, 10.053], [4.616, -0.006, 11.222], [9.003, 0.622, 8.204], [7.481, 0.161, 7.774], [1.753, 6.722, 12.108], [3.57, 5.195, 21.933], [4.72, 3.444, 22.358], [7.794, 8.712, 18.141], [5.177, 3.561, 16.786], [-0.124, 6.953, 17.091], [0.077, 10.256, 16.825], [9.97, 3.454, 22.362], [8.861, 3.151, 18.115], [3.747, 7.006, 18.454], [6.365, 1.668, 16.648], [2.278, 3.452, 22.308], [2.418, 4.851, 14.245], [5.041, 5.196, 20.544], [9.326, 5.221, 16.899], [1.302, 8.584, 16.686], [5.04, 8.697, 20.541], [9.967, 10.453, 22.357], [5.093, 10.434, 16.977], [7.525, 10.451, 22.307], [7.567, 8.701, 20.35], [5.042, 1.699, 20.539], [3.827, 1.644, 16.491], [2.276, 10.449, 22.304], [1.203, 10.39, 18.652], [4.025, 5.247, 16.785], [2.32, 1.704, 20.349], [3.961, 8.748, 16.607], [2.318, 8.703, 20.345], [1.033, 1.729, 16.826], [4.718, 10.448, 22.354], [4.715, 6.946, 22.356], [8.91, 7.008, 18.538], [5.168, 6.986, 16.799], [0.906, 10.454, 20.831], [2.553, 1.689, 18.222], [7.569, 5.2, 20.352], [9.966, 6.95, 22.358], [6.464, 8.8, 16.656], [7.524, 6.954, 22.307], [9.257, 8.594, 16.64], [6.159, 3.448, 20.832], [7.538, 1.68, 18.266], [0.909, 3.454, 20.833], [3.731, 10.485, 18.46], [6.433, 6.962, 18.575], [7.57, 1.703, 20.351], [6.363, 10.417, 18.682], [7.528, 3.451, 22.309], [2.709, 5.226, 18.29], [3.568, 8.697, 21.93], [8.819, 8.701, 21.935], [7.774, 5.22, 18.21], [6.155, 6.948, 20.833], [8.822, 5.2, 21.936], [2.274, 6.953, 22.3], [3.574, 1.697, 21.933], [1.196, 6.919, 18.688], [-0.003, 3.521, 17.074], [6.157, 10.449, 20.832], [-0.21, 8.703, 20.545], [1.193, 3.522, 18.717], [6.374, 3.48, 18.663], [10.063, 8.719, 12.656], [6.531, 5.153, 16.681], [8.822, 1.703, 21.936], [2.632, 8.681, 18.232], [-0.208, 1.706, 20.545], [2.319, 5.198, 20.347], [0.904, 6.952, 20.829], [3.711, 3.38, 18.343], [3.626, 10.437, 13.823], [-0.21, 5.202, 20.543], [8.337, 9.837, 14.221], [5.129, 6.628, 14.795], [0.289, 6.531, 14.977], [0.254, 10.462, 14.916], [8.846, 10.697, 17.884], [4.623, 3.819, 10.574], [1.493, 8.442, 13.939], [2.621, 2.382, 14.397]]}, "run_times": ["melt and quench of 2 cells with the learned potential PET-MAD, 64 runs (152 atoms): 2,760 to 8,044 s each on 4 vCPUs (AMD EPYC).", "r²SCAN relaxation, 127 runs (152 atoms): 263 to 1,882 s each on 16 vCPUs (AMD EPYC, Intel Xeon).", "HSE06 single point, 4 runs (152 atoms): 665 to 1,235 s each on 16 vCPUs (AMD EPYC, Intel Xeon)."]}